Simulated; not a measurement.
{"material": "amorphous SiO₂/largely crystalline HfO₂ with an oxide layer of 75% Ge and 25% Zr", "family": "dipole layers between amorphous silica and largely crystalline hafnia", "design": {"dopant": "Zr", "codopant": "Ge", "share": 75}, "added_cations_1e14_per_cm2": {"Ge": 5.44, "Zr": 1.81}, "method": "Learned potentials made this structure. NEP89 quenched the two films, and PET-MAD relaxed them, and then, with every mass set to 25 u, melted the middle of the stack at 5000 K, held it at 3200 K for 4.5 ps, cooled it to 1400 K in 9 ps and then to 100 K, and relaxed it. r²SCAN at 500 eV (PAW, Γ point, dipole correction) then relaxed it for up to 12 steps, towards 0.12 eV/Å. Atoms tagged 0 stayed where the potentials put them, and those tagged 2 moved as one body. The undoped stacks' and crystalline oxides' values were calculated beforehand in the DFT code, with the same PAW files. A threshold shift is the vacuum step of a blank, which is the same stack with a layer of HfO₂, less this stack's.", "check_against_measurements": "This method missed its check: for six elements, differences between mean shifts were 0.32 V off, where 0.25 was allowed and predicting no change gives 0.44. That supports a large change's direction, and not its size. The other quantities are unchecked. No measured shift was compared for Ge. No measured shift was compared for Zr.", "limits": "There is no silicon channel, gate metal or fixed charge, and the layer was put at the interface by hand. The potentials have no explicit long-range electrostatics. PET-MAD's energies favour large dipoles more than r²SCAN's do, so it probably exaggerates differences between layers. The slab's free faces can set its gap. The melt's height is fixed by an assumed volume for each oxide, which the added thickness mostly repeats.", "note": "This is one small glass. Its step scatters from glass to glass by 0.6 to 1.2 V, depending on the layer, so only the mean of many is a prediction. A state's shares are as the DFT code divides it among the atoms, and another division would give other shares.", "zero_of_the_shifts": "The blank only adds HfO₂ to HfO₂, which should shift nothing, yet its vacuum step lies 0.26 ± 0.05 V from that of the stack with no layer, for an unknown cause. So the zero of these shifts is unsure by about that much, and those from the blank were mostly more negative than the measured ones. This layer's mean shift is negative from the blank and positive from the stack with no layer, so the calculation doesn't show which way it moves a threshold.", "threshold_shift_of_all_cells_V": {"mean": -0.076, "standard_error": 0.07, "cells": 124, "mean_from_the_stack_with_no_layer": 0.179}, "r2SCAN": {"vacuum_step_hafnia_less_silica_eV": -1.942, "slab_gap_eV": 4.109, "highest_filled_state_shares": {"O": 0.94, "Si": 0.0, "Hf": 0.05, "Zr": 0.0, "Ge": 0.0}, "lowest_empty_state_shares": {"O": 0.54, "Si": 0.05, "Hf": 0.21, "Zr": 0.02, "Ge": 0.17}, "threshold_shift_V": 0.349, "largest_force_left_eV_per_angstrom": 0.099, "dopants": {"Ge": {"effective_coordination_number": 3.94, "oxygen_bond_angstrom": 1.757, "share_of_its_oxygens_on_Si": 0.45, "share_of_its_oxygens_on_Hf": 0.41}, "Zr": {"effective_coordination_number": 5.23, "oxygen_bond_angstrom": 2.081, "share_of_its_oxygens_on_Si": 0.17, "share_of_its_oxygens_on_Hf": 0.83}}, "Si_O_Si_bridges": 39, "oxygens_on_one_Si": 18, "O_O_bonds": 0}, "structure_from_the_learned_potentials": {"cell_angstrom": [10.5, 10.5, 29.0], "elements": "O O O Si O Si O Si O O O Si Si O Si O Si O O Si O O O Si Si O O O Si Si O Si O Si O Si O Si O Si O O Si O Si O O O O Si O O O O O O O O O O Si O Si O Si O O O O O Si O O O O O Hf O Hf Hf Hf Hf O O O O Hf O O Hf O O Hf O O Hf O O Hf O O O Hf O O O O Hf O Hf Hf O O O Hf O Hf O Hf O Hf O O Hf O O O O O O O O O O Hf Hf O Hf O Hf O O Hf O O O O O O O O O Zr O Ge O Ge Zr Ge Ge O Ge O Ge O O O O", "tags": "000101100101110000010110110111000110101010011011010010101100001101010001111121112211212122222212221121112121221222111212111222212112112122122112111111111111111111111111", "positions_angstrom": [[5.747, 2.725, 7.624], [1.735, 3.892, 5.655], [0.318, 4.396, 7.802], [6.107, 3.256, 9.119], [6.294, 5.914, 7.484], [7.0, 5.596, 15.615], [2.25, 3.938, 9.904], [0.259, 4.372, 6.174], [9.318, 0.576, 5.394], [0.322, 9.775, 14.662], [5.131, 6.697, 5.388], [0.085, 7.986, 11.606], [0.991, 4.78, 9.255], [4.889, 4.16, 9.725], [8.843, 1.992, 6.054], [10.344, 5.91, 5.771], [7.461, 5.685, 8.586], [9.013, 8.357, 6.034], [1.593, 8.544, 7.758], [6.839, 8.112, 10.495], [6.5, 4.325, 5.433], [5.591, 8.843, 9.78], [1.548, 7.671, 12.245], [5.953, 2.95, 6.035], [1.629, 7.822, 9.182], [8.19, 8.863, 13.492], [3.918, 0.04, 8.62], [10.312, 4.667, 10.375], [0.481, 5.262, 14.332], [4.214, 8.946, 8.975], [9.634, 3.344, 5.564], [9.035, 6.769, 6.236], [1.346, 0.962, 8.426], [3.617, 4.237, 10.759], [3.733, 3.183, 14.605], [6.416, 5.857, 5.855], [0.291, 8.131, 10.0], [2.049, 9.017, 6.275], [6.428, 2.127, 10.25], [10.226, 0.905, 8.457], [7.214, 6.671, 9.833], [4.352, 7.884, 7.727], [3.193, 3.701, 6.383], [1.668, 6.227, 9.018], [6.822, 7.98, 13.524], [0.735, 9.336, 5.418], [2.979, 8.398, 9.885], [5.688, 8.937, 14.11], [9.304, 1.963, 7.623], [8.983, 10.37, 11.09], [8.743, 6.346, 7.808], [9.842, 10.011, 7.73], [5.819, 1.008, 16.006], [4.4, 3.028, 5.47], [8.513, 5.362, 16.106], [3.531, 5.275, 6.864], [8.797, 8.816, 16.1], [3.611, 5.728, 11.458], [7.236, 1.981, 5.719], [2.794, 10.474, 6.383], [9.833, 9.723, 6.13], [7.792, 6.409, 5.28], [4.388, 2.446, 13.296], [4.092, 0.877, 13.496], [3.943, 6.858, 6.491], [9.721, 0.805, 9.984], [7.516, 4.09, 8.903], [6.454, 7.675, 11.992], [2.828, 7.73, 5.677], [3.059, 2.506, 7.506], [2.815, 0.906, 7.735], [8.0, 9.249, 10.447], [5.005, 5.361, 19.513], [5.621, 2.632, 19.852], [7.253, 4.774, 18.508], [9.176, 2.526, 20.04], [0.413, 5.632, 23.289], [8.579, 0.997, 14.81], [0.62, 2.092, 19.522], [2.538, 9.286, 18.26], [2.164, 8.296, 22.185], [7.412, 5.632, 23.289], [7.934, 4.034, 11.696], [3.957, 7.641, 18.546], [7.414, 6.885, 21.706], [2.273, 2.947, 20.135], [9.162, 8.296, 22.188], [4.904, 8.792, 16.599], [7.411, 4.161, 21.902], [5.66, 3.045, 22.192], [0.412, 9.411, 21.902], [9.161, 4.484, 23.717], [7.414, 0.38, 23.295], [7.41, 1.634, 21.714], [2.132, 5.753, 19.796], [0.412, 0.379, 23.296], [5.667, 9.733, 23.717], [2.162, 4.482, 23.719], [3.78, 1.685, 19.448], [2.884, 10.283, 16.093], [7.415, 9.413, 21.898], [5.88, 7.985, 20.166], [7.562, 6.593, 19.644], [0.914, 4.53, 15.692], [5.657, 1.677, 23.668], [1.219, 1.886, 15.856], [2.161, 6.925, 23.657], [0.369, 6.788, 19.654], [5.662, 6.927, 23.659], [3.911, 5.632, 23.288], [7.408, 1.84, 19.394], [3.909, 4.159, 21.899], [9.16, 9.731, 23.72], [9.164, 1.675, 23.668], [0.033, 7.844, 16.314], [9.179, 7.908, 20.108], [4.645, 10.26, 15.074], [2.16, 1.672, 23.67], [7.261, 2.184, 15.647], [5.66, 4.486, 23.714], [5.302, 4.437, 17.782], [1.926, 0.704, 18.963], [7.972, 2.495, 17.477], [2.16, 3.042, 22.194], [0.412, 6.884, 21.704], [3.913, 6.885, 21.704], [2.165, 9.73, 23.715], [3.92, 2.782, 17.723], [9.165, 6.925, 23.661], [7.07, 0.049, 18.886], [9.362, 5.361, 19.713], [0.412, 1.632, 21.712], [10.339, 6.465, 17.702], [0.178, 6.813, 14.653], [9.16, 3.044, 22.193], [2.505, 3.41, 16.148], [3.909, 1.633, 21.712], [5.665, 8.296, 22.185], [0.391, 3.339, 18.054], [3.914, 0.379, 23.295], [3.917, 9.412, 21.901], [4.259, 10.321, 18.886], [5.913, 8.973, 18.417], [0.412, 4.159, 21.902], [6.953, 6.534, 14.292], [8.202, 0.977, 12.028], [3.566, 6.996, 14.192], [1.733, 5.098, 13.292], [9.486, 6.784, 11.894], [0.618, 9.74, 17.307], [2.098, 7.788, 16.777], [7.345, 7.673, 18.079], [3.873, 7.04, 16.174], [6.401, 4.031, 15.629], [9.0, 9.818, 14.7], [10.085, 9.512, 11.957], [1.189, 0.194, 15.907], [9.264, 4.54, 17.828], [3.698, 6.456, 19.838], [7.228, 2.42, 11.791], [6.113, 2.512, 13.212], [9.404, 5.004, 11.835], [3.533, 5.127, 16.872], [2.693, 6.451, 12.779], [5.806, 6.144, 16.609], [9.793, 4.515, 13.477], [1.795, 8.397, 19.9], [3.844, 3.103, 11.913]]}, "structure_after_r2SCAN": {"cell_angstrom": [10.5, 10.5, 29.0], "elements": "O O O Si O Si O Si O O O Si Si O Si O Si O O Si O O O Si Si O O O Si Si O Si O Si O Si O Si O Si O O Si O Si O O O O Si O O O O O O O O O O Si O Si O Si O O O O O Si O O O O O Hf O Hf Hf Hf Hf O O O O Hf O O Hf O O Hf O O Hf O O Hf O O O Hf O O O O Hf O Hf Hf O O O Hf O Hf O Hf O Hf O O Hf O O O O O O O O O O Hf Hf O Hf O Hf O O Hf O O O O O O O O O Zr O Ge O Ge Zr Ge Ge O Ge O Ge O O O O", "tags": "000101100101110000010110110111000110101010011011010010101100001101010001111121112211212122222212221121112121221222111212111222212112112122122112111111111111111111111111", "positions_angstrom": [[5.747, 2.725, 7.624], [1.735, 3.892, 5.655], [0.318, 4.396, 7.802], [6.092, 3.28, 9.108], [6.294, 5.914, 7.484], [6.931, 5.64, 15.58], [2.234, 3.962, 9.882], [0.259, 4.372, 6.174], [9.318, 0.576, 5.394], [0.239, 9.851, 14.562], [5.131, 6.697, 5.388], [0.06, 8.038, 11.593], [0.958, 4.79, 9.258], [4.878, 4.211, 9.674], [8.843, 1.992, 6.054], [10.344, 5.91, 5.771], [7.461, 5.685, 8.586], [9.013, 8.357, 6.034], [1.593, 8.544, 7.758], [6.83, 8.12, 10.472], [6.5, 4.325, 5.433], [5.588, 8.846, 9.755], [1.542, 7.778, 12.221], [5.953, 2.95, 6.035], [1.609, 7.855, 9.194], [7.994, 9.014, 13.474], [3.918, 0.04, 8.62], [10.258, 4.64, 10.351], [0.421, 5.301, 14.202], [4.206, 8.948, 8.967], [9.634, 3.344, 5.564], [9.035, 6.769, 6.236], [1.346, 0.962, 8.426], [3.609, 4.288, 10.707], [3.714, 3.258, 14.542], [6.416, 5.857, 5.855], [0.279, 8.233, 9.996], [2.049, 9.017, 6.275], [6.373, 2.151, 10.247], [10.226, 0.905, 8.457], [7.224, 6.68, 9.825], [4.352, 7.884, 7.727], [3.193, 3.701, 6.383], [1.596, 6.258, 9.068], [6.711, 8.011, 13.491], [0.735, 9.336, 5.418], [2.976, 8.401, 9.881], [5.463, 8.848, 14.042], [9.304, 1.963, 7.623], [8.945, 10.398, 11.08], [8.743, 6.346, 7.808], [9.842, 10.011, 7.73], [5.762, 0.995, 15.902], [4.4, 3.028, 5.47], [8.438, 5.402, 16.095], [3.531, 5.275, 6.864], [8.755, 8.825, 16.028], [3.597, 5.78, 11.389], [7.236, 1.981, 5.719], [2.794, 10.474, 6.383], [9.833, 9.723, 6.13], [7.792, 6.409, 5.28], [4.367, 2.5, 13.246], [4.041, 0.939, 13.439], [3.943, 6.858, 6.491], [9.716, 0.811, 9.981], [7.516, 4.09, 8.903], [6.423, 7.674, 11.954], [2.828, 7.73, 5.677], [3.059, 2.506, 7.506], [2.815, 0.906, 7.735], [7.974, 9.274, 10.43], [4.906, 5.416, 19.472], [5.525, 2.713, 19.776], [7.166, 4.864, 18.499], [9.091, 2.623, 19.936], [0.324, 5.716, 23.206], [8.549, 1.063, 14.826], [0.533, 2.145, 19.417], [2.47, 9.344, 18.157], [2.076, 8.381, 22.102], [7.323, 5.717, 23.206], [7.866, 4.082, 11.658], [3.865, 7.69, 18.49], [7.325, 6.969, 21.623], [2.174, 2.998, 20.042], [9.074, 8.38, 22.104], [4.769, 8.844, 16.558], [7.322, 4.245, 21.819], [5.571, 3.129, 22.108], [0.323, 9.496, 21.819], [9.072, 4.569, 23.634], [7.325, 0.465, 23.212], [7.322, 1.718, 21.631], [2.03, 5.817, 19.753], [0.324, 0.464, 23.213], [5.578, 9.818, 23.634], [2.074, 4.567, 23.636], [3.691, 1.74, 19.375], [2.788, 10.304, 15.982], [7.326, 9.498, 21.815], [5.803, 8.072, 20.082], [7.482, 6.714, 19.565], [0.985, 4.603, 15.523], [5.569, 1.761, 23.585], [1.197, 1.937, 15.82], [2.072, 7.009, 23.574], [0.283, 6.876, 19.575], [5.574, 7.012, 23.576], [3.822, 5.717, 23.204], [7.311, 1.907, 19.341], [3.82, 4.244, 21.816], [9.072, 9.816, 23.637], [9.075, 1.759, 23.585], [-0.019, 7.839, 16.227], [9.098, 8.013, 20.018], [4.546, 10.279, 14.985], [2.071, 1.757, 23.587], [7.16, 2.229, 15.564], [5.571, 4.571, 23.63], [5.242, 4.467, 17.772], [1.843, 0.776, 18.827], [7.791, 2.575, 17.43], [2.072, 3.126, 22.111], [0.323, 6.968, 21.621], [3.824, 6.969, 21.621], [2.076, 9.815, 23.632], [3.89, 2.796, 17.646], [9.076, 7.01, 23.578], [6.987, 0.121, 18.829], [9.284, 5.456, 19.677], [0.323, 1.717, 21.629], [10.279, 6.487, 17.636], [0.107, 6.846, 14.544], [9.072, 3.129, 22.11], [2.486, 3.461, 16.082], [3.821, 1.718, 21.629], [5.576, 8.381, 22.102], [0.298, 3.401, 17.958], [3.826, 0.464, 23.212], [3.828, 9.497, 21.818], [4.167, 10.378, 18.83], [5.822, 9.056, 18.341], [0.324, 4.244, 21.819], [6.913, 6.586, 14.268], [8.17, 1.025, 12.002], [3.456, 6.874, 14.157], [1.545, 5.158, 13.023], [9.487, 6.808, 11.847], [0.543, 9.762, 17.211], [2.028, 7.811, 16.688], [7.245, 7.755, 17.983], [3.808, 7.045, 16.117], [6.331, 4.085, 15.558], [8.924, 9.875, 14.665], [10.009, 9.533, 11.982], [1.096, 0.245, 15.824], [9.151, 4.588, 17.829], [3.599, 6.51, 19.774], [7.196, 2.461, 11.766], [6.094, 2.537, 13.205], [9.359, 5.028, 11.799], [3.472, 5.155, 16.876], [2.625, 6.474, 12.681], [5.734, 6.177, 16.576], [9.681, 4.534, 13.458], [1.703, 8.477, 19.803], [3.857, 3.163, 11.862]]}, "run_times": ["melt and quench of 2 cells with the learned potential PET-MAD, 64 runs (168 atoms): 2,061 to 5,232 s each on 4 vCPUs (AMD EPYC, Intel Xeon).", "r²SCAN relaxation, 128 runs (168 atoms): 105 to 713 s each on 16 vCPUs (AMD EPYC, Intel Xeon).", "HSE06 single point, 3 runs (168 atoms): 410 to 518 s each on 16 vCPUs (AMD EPYC)."]}